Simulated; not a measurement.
{"formula": "Y6TaO12", "space_group": "R-3", "property": "Bader charges", "method": {"name": "r²SCAN, with Bader's analysis of the density", "program": "our DFT code", "known_error": "In our tests on over 100 crystals, our DFT code's and VASP's mean charges of an element differed by 0.01 e in the median, and by about 0.3 e at most, in perchlorates, where our DFT code's match a calculation with all the electrons."}, "notes": ["Sites are numbered by element in the order of the structure's list, and are given only where an element's atoms differ by 0.05 e or more.", "A range is over the atoms of one site, which the magnetic order or its distortion makes unlike.", "A Bader charge is not an oxidation state: in a salt it's usually smaller, and in an alloy it also counts how the atoms share the space.", "Our own script averages the atoms' charges, and gives any maximum of the density on a bond between two like atoms of a non-metal or metalloid to those atoms.", "The values leave out spin–orbit coupling.", "The remaining notes are on the crystal's structure and ground state.", "Where the moments lie on non-metals, the gap in r²SCAN can be far narrower than a hybrid functional's.", "r²SCAN can choose the wrong magnetic order, or give one to a crystal that really has none."], "caution": "The crystal's structure or ground state is in some doubt; see the notes after the results.", "values": {"mean_charges_e": {"Y": 2.24, "Ta": 3.03, "O": -1.37}, "charges_of_unlike_sites_e": {"O1": {"from": -1.43, "to": -1.19}, "O2": -1.4}, "mean_basin_volumes_Å3": {"Y": 12.4, "Ta": 9.2, "O": 14.5}}, "structure": {"cell": {"a": 9.79, "c": 9.299}, "sites": [["Y", "18f", 0.0513, 0.2607, 0.6499], ["Ta", "3a", 0, 0, 0], ["O", "18f", 0.04, 0.2255, 0.3996], ["O", "18f", 0.0403, 0.1919, 0.8891]], "relaxed_in": "r²SCAN", "starting_structure": "a calculated one from the Alexandria database"}, "ground_state": {"method": "r²SCAN", "program": "our DFT code", "energy_above_hull_meV_per_atom": 20, "magnetic_order": "antiferromagnetic"}, "notes_on_the_results": {"notes": ["The remaining notes are on the crystal's structure and ground state.", "In its magnetic order, a distortion strains the crystal by up to 2.1% and shifts atoms by up to 0.08 Å, which is averaged out in the structure that is given."]}, "run_times": {"this_property": ["Our DFT code, r²SCAN single point with Bader charges (38 atoms, 216 k-points, spin-polarised): 2.0 min on 16 vCPUs (AMD EPYC)."]}}